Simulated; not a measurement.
{"formula": "Mg2PdCu", "space_group": "P4/mmm", "property": "optical response and colour of a metal", "method": {"name": "r²SCAN", "program": "dft", "known_error": "In our tests on 21 metals, its reflectance near 633 nm missed the measured one by 4 percentage points in the median, but by 19 to 28 in copper, TiN and AuAl₂, and in an earlier test by 38 in VN."}, "notes": ["The spectrum is that of independent particles, without local fields or spin–orbit coupling. The free electrons' damping isn't calculated, but taken as 0.1 eV. The transitions between bands are smeared by 0.1 eV, and their lifetimes, which would smooth peaks and dips, are left out.", "A reflectance is a flat surface's at normal incidence, and the colour is that of its mirror reflection in daylight. They and ε are means over polarisations. The film is free-standing and has that mean ε, and the sunlight is AM1.5G. The sphere is far smaller than the wavelength, and a value for a range is a mean over photon energy. The dip is the lowest clear local minimum from 390 to 750 nm, and its place is only rough.", "r²SCAN puts the filled d bands of Cu too high, so any transitions from them begin too low, in a true metal by some tenths of an eV.", "The lowest plasmon is taken as the first energy at which ε₁ rises through zero with an ε₂ under 2, or under 5 if that zero is sharp. The strongest peak of energy loss can lie far higher. Over 8 eV ε₁ often grazes zero, so the plasmon can be many eV wide, and another zero could have counted. Its energy hasn't been tested against measurement."], "values": {"unscreened_plasma_energy_of_free_electrons_eV": 7.84, "least_unscreened_plasma_energy_over_polarisations_eV": 7.75, "polarisation_of_plasmon_and_onset": "none, as they are those of the mean ε", "lowest_plasmon_eV": 8.25, "interband_onset_eV": null, "reflectance_percent": {"450 nm": 68, "550 nm": 64, "633 nm": 79, "650 nm": 81}, "permittivity_at_633_nm": {"ε1": -12, "ε2": 6.1}, "dip_in_reflectance": {"wavelength_nm": 530, "reflectance_percent": 63}, "interband_ε2": {"0.5 eV": 49, "0.75 eV": 29, "1 eV": 14, "1.25 eV": 12, "1.5 eV": 6.9, "2 eV": 5.6, "3 eV": 5.5, "5 eV": 4.0}, "plasmonic_quality_−ε1/ε2_at_633_nm": 2.0, "colour_CIELAB": {"L*": 85, "a*": 7, "b*": 0, "C*": 7}, "sunlight_absorbed_by_an_opaque_piece_percent": 19, "daylight_through_a_10_nm_film_percent": 39, "width_of_hyperbolic_range_eV": 0.0, "absorption_of_a_small_sphere_in_water_um2_per_um3": {"400 to 700 nm": 25, "700 to 1350 nm": 1.6}, "mean_interband_ε2_from_800_to_2500_nm": 21}, "structure": {"cell": {"a": 3.148, "c": 6.254}, "sites": [["Mg", "2g", 0, 0, 0.251], ["Pd", "1c", 0.5, 0.5, 0], ["Cu", "1d", 0.5, 0.5, 0.5]], "relaxed_in": "r²SCAN", "starting_structure": "a calculated one, made by putting other elements into a structure from the Materials Project or the Crystallography Open Database and relaxing it with the learned potential PET-OMat"}, "ground_state": {"method": "r²SCAN", "program": "dft", "energy_above_hull_meV_per_atom": 37, "magnetic_order": "none"}, "notes_on_the_results": {"notes": ["The free electrons' plasma energy is 7.84 eV (7.9 across c and 7.7 along c). With the transitions between bands, the lowest plasmon lies at 8.25 eV, where the mean ε₁ rises through zero and ε₂, with the free electrons' part, is 1.8.", "Up to 8 eV, the mean ε₂ of the transitions between bands has a local peak of 10 at 2.4 eV. It is already over 1 at 0.3 eV, the lowest energy that is looked at, so no onset is given. A clear window, in which it stays under 1 just above the plasmon, is looked for only where the plasmon lies under 5 eV.", "At 633 nm, by axis, ε is −11 + 6.4i across c and −16 + 5.3i along c. Depending on the polarisation, it reflects 75% across c and 86% along c, a contrast of 11 points.", "The absorption of a small sphere of it in water has no strong, clear peak between 0.5 and 5 eV, but rises to 126 μm² per μm³ by 5 eV. The sphere's plasmon needs ε₁ near −3.5 and a small ε₂."]}, "run_times": {"this_property": ["r²SCAN single point with independent-particle optics (4 atoms, 968 k-points, 484-point k-mesh for the optics, 55 bands, k·p interpolation between the k-points): 33 s on 4 vCPUs (AMD EPYC)."]}}